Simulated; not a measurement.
{"formula": "RbBr", "space_group": "Fm-3m", "property": "relaxed structure and ground state", "method": {"name": "revPBE", "program": "dft", "in_general": "The crystal is relaxed with density functional theory in a plane-wave PAW code, using revPBE, a GGA functional, with spin. DFT starts from a learned potential's guess (PET-MAD or PET-OMat) where that lies near the starting structure, and from the starting structure too where the guess goes far. A few collinear magnetic orders are tried wherever a moment survives, and the relaxation keeps the starting symmetry unless such an order lowers it. All this is at 0 K, for perfectly ordered crystals, without zero-point energy, spin–orbit coupling, a Hubbard U or long-range dispersion forces."}, "values": {"volume_Å3_per_atom": 46.96, "density_g_per_cm3": 2.92, "formation_energy_eV_per_atom": -1.764, "band_gap_eV": 4.29, "least_direct_gap_eV": 4.29, "magnetic_order": "none"}, "structure": {"cell": {"a": 7.216}, "sites": [["Rb", "4a", 0, 0, 0], ["Br", "4b", 0.5, 0.5, 0.5]], "relaxed_in": "revPBE", "starting_structure": "a measured one from the Crystallography Open Database", "before_relaxation": {"space_group": "Fm-3m", "cell": {"a": 6.877}, "sites": [["Rb", "4a", 0, 0, 0], ["Br", "4b", 0.5, 0.5, 0.5]]}}, "measured": ["Measured at an unlisted temperature: a = 6.877 Å (source paper unknown; COD 9009737). That cell is probably in the old kX units, and so may be 0.2% too short. The relaxed volume is 15.5% larger.", "That cell is probably in kX units, and so 0.2% too short, which makes its volume 0.6% too small."], "notes_on_the_results": {"notes": ["Relaxed RbBr: space group Fm-3m, 2 atoms in the primitive cell, 46.96 Å³ per atom, 2.92 g/cm³", "Neighbours: Rb has 6 Br at 3.61 Å [RbBr₆ octahedron]. Br has 6 Rb at 3.61 Å.", "Formation energy: −1.764 eV per atom, from bcc Rb (space group Im-3m) and solid Br₂ (space group Cmce).", "Magnetism: no moments survive from a start with parallel spins.", "Band gap (revPBE): 4.29 eV, direct, at Γ."]}, "run_times": {"this_calculation": ["revPBE single point (2 atoms, 5×5×5 k-mesh, spin-polarised): 2 s on 4 vCPUs (Intel Xeon).", "revPBE relaxation, 2 runs (2 atoms): 2 s (432 k-points, 2 steps) and 3 s (5×5×5 k-mesh, 6 steps) on 4 vCPUs (Intel Xeon).", "revPBE single point with band energies, 2 runs (2 atoms, 5×5×5 k-mesh): 1 s (bands at 2 k-points) and 3 s (bands at 29 k-points) on 4 vCPUs (Intel Xeon).", "Together these used 44 vCPU-seconds."]}}